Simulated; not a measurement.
{"formula": "Nb5Ru4Si4", "space_group": "I4/m", "property": "optical response and colour of a metal", "method": {"name": "r²SCAN", "program": "dft", "known_error": "In our tests on 21 metals, its reflectance near 633 nm missed the measured one by 4 percentage points in the median, but by 19 to 28 in copper, TiN and AuAl₂, and in an earlier test by 38 in VN."}, "notes": ["The spectrum is that of independent particles, without local fields or spin–orbit coupling. The free electrons' damping isn't calculated, but taken as 0.1 eV. The transitions between bands are smeared by 0.1 eV, and their lifetimes, which would smooth peaks and dips, are left out.", "A reflectance is a flat surface's at normal incidence, and the colour is that of its mirror reflection in daylight. They and ε are means over polarisations. The film is free-standing and has that mean ε, and the sunlight is AM1.5G. The sphere is far smaller than the wavelength, and a value for a range is a mean over photon energy.", "The lowest plasmon is taken as the first energy at which ε₁ rises through zero with an ε₂ under 2, or under 5 if that zero is sharp. The strongest peak of energy loss can lie far higher. Over 8 eV ε₁ often grazes zero, so the plasmon can be many eV wide, and another zero could have counted. Its energy hasn't been tested against measurement."], "values": {"unscreened_plasma_energy_of_free_electrons_eV": 3.35, "least_unscreened_plasma_energy_over_polarisations_eV": 3.17, "polarisation_of_plasmon_and_onset": "along c", "lowest_plasmon_eV": 21.43, "interband_onset_eV": null, "reflectance_percent": {"450 nm": 54, "550 nm": 61, "633 nm": 61, "650 nm": 60}, "permittivity_at_633_nm": {"ε1": 2.9, "ε2": 34}, "interband_ε2": {"0.5 eV": 61, "0.75 eV": 52, "1 eV": 43, "1.25 eV": 34, "1.5 eV": 32, "2 eV": 33, "3 eV": 19, "5 eV": 9.6}, "colour_CIELAB": {"L*": 82, "a*": -1, "b*": 5, "C*": 5}, "sunlight_absorbed_by_an_opaque_piece_percent": 40, "daylight_through_a_10_nm_film_percent": 15, "width_of_hyperbolic_range_eV": 0.0, "absorption_of_a_small_sphere_in_water_um2_per_um3": {"400 to 700 nm": 11, "700 to 1350 nm": 3.7}, "mean_interband_ε2_from_800_to_2500_nm": 43}, "structure": {"cell": {"a": 10.299, "c": 3.699}, "sites": [["Nb", "2a", 0, 0, 0], ["Nb", "8h", 0.2996, 0.375, 0], ["Ru", "8h", 0.1028, 0.5785, 0], ["Si", "8h", 0.0613, 0.2488, 0]], "relaxed_in": "r²SCAN", "starting_structure": "a calculated one from the Alexandria database"}, "ground_state": {"method": "r²SCAN", "program": "dft", "energy_above_hull_meV_per_atom": 56, "magnetic_order": "none"}, "notes_on_the_results": {"notes": ["The free electrons' plasma energy is 3.35 eV (3.2 across c and 3.7 along c). The plasmon is given for light polarised along c, where the crystal conducts best. That polarisation's ε₁ first rises through zero at 0.59 eV, but with an ε₂ of 60 that is too damped to count as a plasmon. The lowest zero that is sharp, or has little loss, is the plasmon at 21.43 eV.", "For light polarised along c, the ε₂ of the transitions between bands is already over 1 at 0.3 eV, the lowest energy that is looked at, so no onset is given. A clear window, in which it stays under 1 just above the plasmon, is looked for only where the plasmon lies under 5 eV.", "The absorption of a small sphere of it in water has no strong, clear peak between 0.5 and 5 eV, but rises to 54 μm² per μm³ by 5 eV. The sphere's plasmon needs ε₁ near −3.5 and a small ε₂.", "From 3.17 eV to 3.57 eV, ε₁ is negative for one polarisation and positive for another, and that is the widest of several such stretches. But to count as hyperbolic it has to be larger in size than ε₂ in both, and no such range is 0.05 eV wide. Within that stretch it comes nearest at 3.47 eV, where ε is −1.7 + 18i across c and 1.5 + 17i along c."]}, "run_times": {"this_property": ["r²SCAN single point with independent-particle optics (13 atoms, 324 k-points, 162-point k-mesh for the optics, 179 bands, k·p interpolation between the k-points): 64 s on 4 vCPUs (AMD EPYC)."]}}